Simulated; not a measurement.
{"material": "In₀.₁₂₅Ga₀.₈₇₅Sb/Zn₀.₆₂₅Cd₀.₃₇₅S₀.₂₅Te₀.₇₅ on GaSb(110)", "family": "junctions between semiconductors of different families", "design": {"substrate": "GaSb", "face": "110", "first": "In0.125Ga0.875Sb", "second": "Zn0.625Cd0.375S0.25Te0.75"}, "junction": "In₀.₁₂₅Ga₀.₈₇₅Sb/Zn₀.₆₂₅Cd₀.₃₇₅S₀.₂₅Te₀.₇₅ on GaSb(110)", "substrate": "GaSb", "face": "110", "method": "VASP. Each layer is strained to the substrate's lattice and relaxed in r²SCAN+rVV10. Its band edges are HSE06's, plus the shift that spin–orbit coupling gives the valence edge in r²SCAN. A superlattice of the two, relaxed in r²SCAN, lines them up. An alloy's conduction edge is the centre of its lowest unfolded valley. Its valence edge comes from the centre of its cell's three top levels, split again by the standard three-band formula, with its parents' calculated splitting under this strain and the cell's own strength of spin–orbit coupling.", "check_against_measurements": {"summary": "Against 14 measured junctions between families, the barrier for holes missed by 0.38 eV on average and by up to 0.75. Ten have germanium or its tin alloy as one side, six of them from one laboratory, and all ten steps came out too large in size. Only two join a III–V to a II–VI, and both came out about 0.2 eV too small. The other two, with silicon and copper chloride, came out 0.6 eV too small, and silicon-rich layers were left out of these rules after that was seen. Ten were measured on (001), where the offset depends on the interface's make-up, and all were calculated on (110). Barriers for electrons missed by 0.34 on average, their changes were no better than predicting none, and the gaps weren't scored.", "properties": {"barrier for holes": {"bar": "missed, with values 0.38 eV off on average against a bar of 0.34, though its error in a change is 0.17 where predicting no change has 0.49", "least_change_taken_as_resolved": "0.65 eV"}}, "failed": {"barrier for electrons": "an error in a change of 0.34 eV, against a bar of 0.17 and 0.33 for predicting no change"}}, "limits": "The atoms are at rest and the interfaces abrupt. Each layer is taken as coherent and uniform, whether or not it could be grown so. This method's gaps are mostly too small, by up to about 0.3 eV in cubic III–V compounds, 0.5 in cubic II–VI ones and 0.9 in ZnO, so it can close a narrow gap that is really open. Real interfaces between families mix and dope each other, which is left out. Against the centre of the top levels in cells of 256 atoms, in r²SCAN without spin–orbit coupling, an alloy's valence edge was mostly within 0.04 eV, but up to 0.12 too low in alloys of very unlike anions, whose highest, partly localised level lay up to 0.18 above it. The small cell also mixes the valleys, so the conduction edge can lie 0.3 eV above the cell's lowest level, and is then uncertain by about 0.1.", "definition": "A barrier is the step in energy that a carrier meets in passing from the first layer into the second, as the mean of the superlattice's two interfaces. For electrons it is the second layer's conduction edge less the first's, and for holes the first layer's valence edge less the second's.", "barriers_eV": {"HSE06": {"electrons": 0.019, "holes": 0.916}, "HSE06 with spin–orbit coupling": {"electrons": 0.019, "holes": 0.922}}, "alignment_as_calculated": "of type I, with both carriers in the first layer, though its smaller barrier is near enough to zero for the method's error to change the type", "first_layer": {"material": "In0.125Ga0.875Sb", "cell": "one special quasirandom structure of 32 atoms", "unstrained_a_by_Vegards_law_A": 6.161, "mean_strain_in_plane_percent": -0.84, "strain_along_growth_axis_percent": 0.56, "mean_tensile_stress_in_plane_GPa": -1.0, "mean_bond_lengths_A": {"Ga–Sb": 2.643, "In–Sb": 2.768}, "band_gap_eV": {"HSE06": 0.68, "HSE06 with spin–orbit coupling": 0.47}, "HSE06_valleys_above_conduction_edge_eV": {"Γ": [0.0], "L": [0.33, 0.34, 0.19, 0.19], "Δ": [0.66, 0.66, 0.56], "X": [0.74, 0.74, 0.61]}, "splitting_of_top_two_valence_bands_from_its_parents_under_this_strain_eV": 0.067, "small_cells_own_highest_level_above_the_valence_edge_eV": -0.002, "structure_before_relaxing": {"cell_A": [[8.639, 0.0, 0.0], [0.0, 12.218, 0.0], [0.0, 0.0, 8.757]], "symbols": ["In", "Sb", "Ga", "Sb", "Ga", "Sb", "In", "Sb", "Ga", "Sb", "Ga", "Sb", "Ga", "Sb", "Ga", "Sb", "Ga", "Sb", "Ga", "Sb", "Ga", "Sb", "Ga", "Sb", "Ga", "Sb", "Ga", "Sb", "Ga", "Sb", "Ga", "Sb"], "positions_A": [[0.0, 0.0, 1.095], [0.0, 1.527, 3.284], [2.16, 3.054, 3.284], [2.16, 4.582, 1.095], [0.0, 0.0, 5.473], [0.0, 1.527, 7.663], [2.16, 3.054, 7.663], [2.16, 4.582, 5.473], [0.0, 6.109, 1.095], [0.0, 7.636, 3.284], [2.16, 9.164, 3.284], [2.16, 10.691, 1.095], [0.0, 6.109, 5.473], [0.0, 7.636, 7.663], [2.16, 9.164, 7.663], [2.16, 10.691, 5.473], [4.32, 0.0, 1.095], [4.32, 1.527, 3.284], [6.48, 3.054, 3.284], [6.48, 4.582, 1.095], [4.32, 0.0, 5.473], [4.32, 1.527, 7.663], [6.48, 3.054, 7.663], [6.48, 4.582, 5.473], [4.32, 6.109, 1.095], [4.32, 7.636, 3.284], [6.48, 9.164, 3.284], [6.48, 10.691, 1.095], [4.32, 6.109, 5.473], [4.32, 7.636, 7.663], [6.48, 9.164, 7.663], [6.48, 10.691, 5.473]]}, "structure_after_relaxing": {"cell_A": [[8.639, 0.0, 0.0], [0.0, 12.218, 0.0], [0.0, 0.0, 8.762]], "symbols": ["In", "Sb", "Ga", "Sb", "Ga", "Sb", "In", "Sb", "Ga", "Sb", "Ga", "Sb", "Ga", "Sb", "Ga", "Sb", "Ga", "Sb", "Ga", "Sb", "Ga", "Sb", "Ga", "Sb", "Ga", "Sb", "Ga", "Sb", "Ga", "Sb", "Ga", "Sb"], "positions_A": [[-0.012, -0.008, 1.114], [0.003, 1.605, 3.374], [2.182, 3.088, 3.305], [2.16, 4.653, 1.185], [-0.013, -0.019, 5.453], [-0.09, 1.522, 7.572], [2.179, 3.087, 7.656], [2.17, 4.678, 5.392], [-0.018, 6.139, 1.111], [-0.013, 7.655, 3.286], [2.177, 9.146, 3.301], [2.244, 10.606, 1.095], [-0.02, 6.142, 5.461], [0.001, 7.63, 7.667], [2.177, 9.145, 7.649], [2.161, 10.682, 5.475], [4.335, -0.024, 1.115], [4.322, 1.519, 3.287], [6.461, 3.085, 3.302], [6.479, 4.575, 1.095], [4.333, -0.019, 5.46], [4.403, 1.437, 7.67], [6.454, 3.082, 7.65], [6.463, 4.6, 5.476], [4.337, 6.135, 1.111], [4.335, 7.63, 3.299], [6.465, 9.148, 3.3], [6.398, 10.583, 1.104], [4.335, 6.141, 5.462], [4.32, 7.605, 7.654], [6.464, 9.142, 7.646], [6.479, 10.662, 5.46]]}}, "second_layer": {"material": "Zn0.625Cd0.375S0.25Te0.75", "cell": "one special quasirandom structure of 32 atoms", "unstrained_a_by_Vegards_law_A": 6.078, "mean_strain_in_plane_percent": 0.51, "strain_along_growth_axis_percent": -0.84, "mean_tensile_stress_in_plane_GPa": 0.3, "mean_bond_lengths_A": {"Cd–S": 2.598, "Cd–Te": 2.788, "Zn–S": 2.382, "Zn–Te": 2.648}, "band_gap_eV": {"HSE06": 1.615, "HSE06 with spin–orbit coupling": 1.411}, "HSE06_valleys_above_conduction_edge_eV": {"Γ": [0.0], "L": [1.05, 1.03, 1.13, 1.14], "X": [1.52, 1.52, 1.38], "Δ": [1.55, 1.56, 1.4]}, "splitting_of_top_two_valence_bands_from_its_parents_under_this_strain_eV": 0.035, "small_cells_own_highest_level_above_the_valence_edge_eV": 0.072, "structure_before_relaxing": {"cell_A": [[8.639, 0.0, 0.0], [0.0, 12.218, 0.0], [0.0, 0.0, 8.569]], "symbols": ["Zn", "S", "Zn", "S", "Zn", "Te", "Zn", "Te", "Cd", "S", "Cd", "Te", "Zn", "Te", "Cd", "Te", "Cd", "Te", "Zn", "S", "Zn", "Te", "Zn", "Te", "Cd", "Te", "Zn", "Te", "Cd", "Te", "Zn", "Te"], "positions_A": [[0.0, 0.0, 1.071], [0.0, 1.527, 3.214], [2.16, 3.054, 3.214], [2.16, 4.582, 1.071], [0.0, 0.0, 5.356], [0.0, 1.527, 7.498], [2.16, 3.054, 7.498], [2.16, 4.582, 5.356], [0.0, 6.109, 1.071], [0.0, 7.636, 3.214], [2.16, 9.164, 3.214], [2.16, 10.691, 1.071], [0.0, 6.109, 5.356], [0.0, 7.636, 7.498], [2.16, 9.164, 7.498], [2.16, 10.691, 5.356], [4.32, 0.0, 1.071], [4.32, 1.527, 3.214], [6.48, 3.054, 3.214], [6.48, 4.582, 1.071], [4.32, 0.0, 5.356], [4.32, 1.527, 7.498], [6.48, 3.054, 7.498], [6.48, 4.582, 5.356], [4.32, 6.109, 1.071], [4.32, 7.636, 3.214], [6.48, 9.164, 3.214], [6.48, 10.691, 1.071], [4.32, 6.109, 5.356], [4.32, 7.636, 7.498], [6.48, 9.164, 7.498], [6.48, 10.691, 5.356]]}, "structure_after_relaxing": {"cell_A": [[8.639, 0.0, 0.0], [0.0, 12.218, 0.0], [0.0, 0.0, 8.524]], "symbols": ["Zn", "S", "Zn", "S", "Zn", "Te", "Zn", "Te", "Cd", "S", "Cd", "Te", "Zn", "Te", "Cd", "Te", "Cd", "Te", "Zn", "S", "Zn", "Te", "Zn", "Te", "Cd", "Te", "Zn", "Te", "Cd", "Te", "Zn", "Te"], "positions_A": [[-0.03, 0.204, 1.236], [-0.022, 1.618, 3.139], [1.965, 2.999, 3.057], [2.079, 4.383, 1.115], [-0.03, 0.27, 5.144], [-0.023, 1.577, 7.502], [2.075, 3.154, 7.6], [1.981, 4.505, 5.271], [-0.032, 5.925, 1.192], [-0.132, 7.529, 3.254], [1.966, 9.008, 3.264], [2.008, 10.811, 1.149], [-0.056, 6.166, 5.152], [-0.086, 7.528, 7.389], [2.118, 9.22, 7.418], [2.137, 10.979, 5.263], [4.394, -0.023, 1.078], [4.329, 1.733, 3.224], [6.658, 2.997, 3.046], [6.545, 4.358, 1.114], [4.39, 0.135, 5.29], [4.324, 1.725, 7.414], [6.54, 3.157, 7.604], [6.632, 4.446, 5.273], [4.327, 5.704, 1.116], [4.416, 7.654, 3.13], [6.668, 9.037, 3.232], [6.678, 10.627, 1.127], [4.332, 5.984, 5.326], [4.425, 7.647, 7.55], [6.552, 9.221, 7.432], [6.543, 10.773, 5.274]]}}, "superlattice_before_relaxing": {"cell_A": [[8.639, 0.0, 0.0], [0.0, 12.218, 0.0], [0.0, 0.0, 34.571]], "symbols": ["In", "Sb", "Ga", "Sb", "Ga", "Sb", "In", "Sb", "Ga", "Sb", "Ga", "Sb", "Ga", "Sb", "Ga", "Sb", "Ga", "Sb", "Ga", "Sb", "Ga", "Sb", "Ga", "Sb", "Ga", "Sb", "Ga", "Sb", "Ga", "Sb", "Ga", "Sb", "In", "Sb", "Ga", "Sb", "Ga", "Sb", "In", "Sb", "Ga", "Sb", "Ga", "Sb", "Ga", "Sb", "Ga", "Sb", "Ga", "Sb", "Ga", "Sb", "Ga", "Sb", "Ga", "Sb", "Ga", "Sb", "Ga", "Sb", "Ga", "Sb", "Ga", "Sb", "Zn", "S", "Zn", "S", "Zn", "Te", "Zn", "Te", "Cd", "S", "Cd", "Te", "Zn", "Te", "Cd", "Te", "Cd", "Te", "Zn", "S", "Zn", "Te", "Zn", "Te", "Cd", "Te", "Zn", "Te", "Cd", "Te", "Zn", "Te", "Zn", "S", "Zn", "S", "Zn", "Te", "Zn", "Te", "Cd", "S", "Cd", "Te", "Zn", "Te", "Cd", "Te", "Cd", "Te", "Zn", "S", "Zn", "Te", "Zn", "Te", "Cd", "Te", "Zn", "Te", "Cd", "Te", "Zn", "Te"], "positions_A": [[8.628, 12.21, 1.114], [0.003, 1.605, 3.374], [2.182, 3.088, 3.305], [2.16, 4.653, 1.185], [8.627, 12.199, 5.453], [8.55, 1.522, 7.572], [2.179, 3.087, 7.656], [2.17, 4.678, 5.392], [8.622, 6.139, 1.111], [8.626, 7.655, 3.286], [2.177, 9.146, 3.301], [2.244, 10.606, 1.095], [8.619, 6.142, 5.461], [0.001, 7.63, 7.667], [2.177, 9.145, 7.649], [2.161, 10.682, 5.475], [4.335, 12.194, 1.115], [4.322, 1.519, 3.287], [6.461, 3.085, 3.302], [6.479, 4.575, 1.095], [4.333, 12.199, 5.46], [4.403, 1.437, 7.67], [6.454, 3.082, 7.65], [6.463, 4.6, 5.476], [4.337, 6.135, 1.111], [4.335, 7.63, 3.299], [6.465, 9.148, 3.3], [6.398, 10.583, 1.104], [4.335, 6.141, 5.462], [4.32, 7.605, 7.654], [6.464, 9.142, 7.646], [6.479, 10.662, 5.46], [8.628, 12.21, 9.876], [0.003, 1.605, 12.136], [2.182, 3.088, 12.067], [2.16, 4.653, 9.947], [8.627, 12.199, 14.215], [8.55, 1.522, 16.334], [2.179, 3.087, 16.418], [2.17, 4.678, 14.154], [8.622, 6.139, 9.873], [8.626, 7.655, 12.048], [2.177, 9.146, 12.063], [2.244, 10.606, 9.857], [8.619, 6.142, 14.223], [0.001, 7.63, 16.428], [2.177, 9.145, 16.411], [2.161, 10.682, 14.236], [4.335, 12.194, 9.877], [4.322, 1.519, 12.049], [6.461, 3.085, 12.063], [6.479, 4.575, 9.857], [4.333, 12.199, 14.222], [4.403, 1.437, 16.432], [6.454, 3.082, 16.412], [6.463, 4.6, 14.238], [4.337, 6.135, 9.873], [4.335, 7.63, 12.061], [6.465, 9.148, 12.062], [6.398, 10.583, 9.866], [4.335, 6.141, 14.224], [4.32, 7.605, 16.416], [6.464, 9.142, 16.408], [6.479, 10.662, 14.222], [8.61, 0.204, 18.76], [8.618, 1.618, 20.663], [1.965, 2.999, 20.581], [2.079, 4.383, 18.639], [8.61, 0.27, 22.668], [8.616, 1.577, 25.025], [2.075, 3.154, 25.123], [1.981, 4.505, 22.795], [8.607, 5.925, 18.716], [8.508, 7.529, 20.777], [1.966, 9.008, 20.788], [2.008, 10.811, 18.673], [8.584, 6.166, 22.676], [8.554, 7.528, 24.913], [2.118, 9.22, 24.942], [2.137, 10.979, 22.786], [4.394, 12.195, 18.602], [4.329, 1.733, 20.747], [6.658, 2.997, 20.569], [6.545, 4.358, 18.637], [4.39, 0.135, 22.814], [4.324, 1.725, 24.938], [6.54, 3.157, 25.128], [6.632, 4.446, 22.797], [4.327, 5.704, 18.64], [4.416, 7.654, 20.654], [6.668, 9.037, 20.756], [6.678, 10.627, 18.65], [4.332, 5.984, 22.85], [4.425, 7.647, 25.074], [6.552, 9.221, 24.956], [6.543, 10.773, 22.797], [8.61, 0.204, 27.283], [8.618, 1.618, 29.186], [1.965, 2.999, 29.105], [2.079, 4.383, 27.162], [8.61, 0.27, 31.191], [8.616, 1.577, 33.549], [2.075, 3.154, 33.647], [1.981, 4.505, 31.319], [8.607, 5.925, 27.239], [8.508, 7.529, 29.301], [1.966, 9.008, 29.311], [2.008, 10.811, 27.196], [8.584, 6.166, 31.199], [8.554, 7.528, 33.437], [2.118, 9.22, 33.466], [2.137, 10.979, 31.31], [4.394, 12.195, 27.125], [4.329, 1.733, 29.271], [6.658, 2.997, 29.093], [6.545, 4.358, 27.161], [4.39, 0.135, 31.338], [4.324, 1.725, 33.462], [6.54, 3.157, 33.651], [6.632, 4.446, 31.321], [4.327, 5.704, 27.163], [4.416, 7.654, 29.178], [6.668, 9.037, 29.28], [6.678, 10.627, 27.174], [4.332, 5.984, 31.373], [4.425, 7.647, 33.598], [6.552, 9.221, 33.479], [6.543, 10.773, 31.321]]}, "superlattice_after_relaxing": {"cell_A": [[8.639, 0.0, 0.0], [0.0, 12.218, 0.0], [0.0, 0.0, 34.571]], "symbols": ["In", "Sb", "Ga", "Sb", "Ga", "Sb", "In", "Sb", "Ga", "Sb", "Ga", "Sb", "Ga", "Sb", "Ga", "Sb", "Ga", "Sb", "Ga", "Sb", "Ga", "Sb", "Ga", "Sb", "Ga", "Sb", "Ga", "Sb", "Ga", "Sb", "Ga", "Sb", "In", "Sb", "Ga", "Sb", "Ga", "Sb", "In", "Sb", "Ga", "Sb", "Ga", "Sb", "Ga", "Sb", "Ga", "Sb", "Ga", "Sb", "Ga", "Sb", "Ga", "Sb", "Ga", "Sb", "Ga", "Sb", "Ga", "Sb", "Ga", "Sb", "Ga", "Sb", "Zn", "S", "Zn", "S", "Zn", "Te", "Zn", "Te", "Cd", "S", "Cd", "Te", "Zn", "Te", "Cd", "Te", "Cd", "Te", "Zn", "S", "Zn", "Te", "Zn", "Te", "Cd", "Te", "Zn", "Te", "Cd", "Te", "Zn", "Te", "Zn", "S", "Zn", "S", "Zn", "Te", "Zn", "Te", "Cd", "S", "Cd", "Te", "Zn", "Te", "Cd", "Te", "Cd", "Te", "Zn", "S", "Zn", "Te", "Zn", "Te", "Cd", "Te", "Zn", "Te", "Cd", "Te", "Zn", "Te"], "positions_A": [[8.625, 12.294, 1.207], [0.001, 1.747, 3.42], [2.186, 3.221, 3.281], [2.169, 4.623, 1.037], [8.63, 12.307, 5.482], [8.553, 1.628, 7.614], [2.179, 3.203, 7.676], [2.176, 4.794, 5.394], [8.633, 6.111, 1.191], [8.636, 7.764, 3.275], [2.181, 9.264, 3.401], [2.265, 10.767, 1.266], [8.631, 6.266, 5.467], [0.012, 7.739, 7.678], [2.18, 9.257, 7.715], [2.166, 10.792, 5.558], [4.354, 12.318, 1.232], [4.338, 1.67, 3.354], [6.469, 3.228, 3.38], [6.477, 4.6, 1.123], [4.344, 12.298, 5.484], [4.411, 1.558, 7.676], [6.466, 3.196, 7.708], [6.475, 4.731, 5.547], [4.331, 6.127, 1.239], [4.332, 7.736, 3.338], [6.466, 9.271, 3.284], [6.393, 10.692, 1.078], [4.341, 6.259, 5.504], [4.323, 7.719, 7.692], [6.476, 9.248, 7.674], [6.488, 10.754, 5.476], [8.634, 12.34, 9.94], [0.005, 1.71, 12.227], [2.19, 3.188, 12.145], [2.16, 4.749, 9.999], [8.632, 12.322, 14.331], [8.545, 1.518, 16.557], [2.128, 3.152, 16.529], [2.182, 4.779, 14.25], [8.629, 6.246, 9.877], [8.633, 7.779, 12.033], [2.186, 9.266, 12.075], [2.251, 10.736, 9.892], [8.631, 6.229, 14.161], [0.005, 7.619, 16.384], [2.136, 9.156, 16.29], [2.173, 10.811, 14.232], [4.352, 12.307, 9.867], [4.329, 1.625, 12.03], [6.462, 3.188, 12.14], [6.491, 4.677, 9.922], [4.335, 12.358, 14.216], [4.418, 1.596, 16.402], [6.517, 3.148, 16.47], [6.475, 4.715, 14.309], [4.343, 6.228, 9.89], [4.337, 7.736, 12.056], [6.464, 9.268, 12.095], [6.412, 10.698, 9.891], [4.345, 6.271, 14.221], [4.316, 7.66, 16.433], [6.507, 9.147, 16.354], [6.474, 10.789, 14.263], [8.602, 0.108, 18.727], [8.623, 1.493, 20.655], [1.961, 2.897, 20.609], [2.078, 4.405, 18.781], [8.608, 0.163, 22.658], [8.623, 1.47, 24.994], [2.088, 3.045, 25.097], [1.978, 4.402, 22.804], [8.593, 5.95, 18.623], [8.502, 7.428, 20.794], [1.96, 8.895, 20.688], [2.008, 10.635, 18.491], [8.566, 6.048, 22.674], [8.548, 7.428, 24.899], [2.118, 9.122, 24.861], [2.136, 10.87, 22.688], [4.385, 12.081, 18.531], [4.321, 1.607, 20.702], [6.656, 2.88, 20.498], [6.536, 4.297, 18.574], [4.388, 0.037, 22.788], [4.322, 1.599, 24.928], [6.535, 3.036, 25.084], [6.622, 4.32, 22.742], [4.334, 5.734, 18.482], [4.418, 7.554, 20.626], [6.665, 8.906, 20.775], [6.67, 10.5, 18.666], [4.331, 5.871, 22.808], [4.42, 7.541, 25.033], [6.543, 9.115, 24.927], [6.539, 10.677, 22.777], [8.609, 0.073, 27.226], [8.614, 1.504, 29.108], [1.957, 2.892, 29.027], [2.083, 4.285, 27.113], [8.606, 0.142, 31.087], [8.632, 1.55, 33.36], [2.137, 3.085, 33.49], [1.967, 4.425, 31.202], [8.6, 5.817, 27.221], [8.495, 7.411, 29.3], [1.953, 8.889, 29.28], [2.008, 10.681, 27.148], [8.558, 6.09, 31.242], [8.538, 7.538, 33.465], [2.13, 9.225, 33.597], [2.111, 10.83, 31.301], [4.381, 12.094, 27.142], [4.319, 1.622, 29.305], [6.653, 2.885, 29.025], [6.532, 4.252, 27.106], [4.373, -0.045, 31.337], [4.318, 1.519, 33.513], [6.488, 3.067, 33.569], [6.621, 4.342, 31.246], [4.325, 5.62, 27.14], [4.411, 7.543, 29.181], [6.663, 8.921, 29.242], [6.663, 10.516, 27.143], [4.324, 5.861, 31.378], [4.407, 7.581, 33.574], [6.492, 9.214, 33.518], [6.546, 10.651, 31.272]]}, "run_times": ["r²SCAN+rVV10 relaxation of a strained layer in VASP, 2 runs (32 atoms): 1,824 to 2,275 s each on 16 vCPUs (AMD EPYC, Intel Xeon).", "r²SCAN and HSE06 levels of a strained layer in VASP, 2 runs (32 atoms): 2,258 to 2,314 s each on 16 vCPUs (Intel Xeon).", "r²SCAN levels of a strained layer, without and with spin–orbit coupling, in VASP, 2 runs (32 atoms): 1,120 to 1,277 s each on 16 vCPUs (AMD EPYC).", "r²SCAN relaxation of the superlattice in VASP (128 atoms): 3,345 s on 60 vCPUs (Intel Xeon)."]}